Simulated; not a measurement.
{"formula": "Ca2TeO5", "space_group": "P2_1/c", "property": "spin–orbit splittings at the band edges", "method": {"name": "r²SCAN with spin–orbit coupling", "program": "dft", "known_error": "In our tests on 11 semiconductors with no atom heavier than tellurium, r²SCAN's split-off energies were typically 5% under the measured ones (in Carrier and Wei, arXiv:cond-mat/0403409), while its gaps are usually too narrow, and its spin splittings have had only one test against measurement (Sakano et al., arXiv:1205.3005)."}, "notes": ["The bands, and so the gap, were made self-consistent with spin–orbit coupling, with no atom moved.", "The crystal has an inversion, which with time reversal keeps every level twofold, so no band's spins are split.", "Coordinates of k are in the reciprocal axes of the conventional cell.", "The remaining notes are on the crystal's structure and ground state.", "The gap in r²SCAN is typically 20 to 30% too narrow, by our tests."], "structure": {"cell": {"a": 7.441, "b": 5.367, "c": 11.075, "beta": 108.29}, "sites": [["Ca", "4e", 0.1558, 0.0603, 0.3171], ["Ca", "4e", 0.3405, 0.5048, 0.1358], ["Te", "2a", 0, 0, 0], ["Te", "2b", 0.5, 0, 0], ["O", "4e", 0.0174, 0.2382, 0.619], ["O", "4e", 0.1079, 0.7118, 0.6411], ["O", "4e", 0.2511, 0.1348, 0.9997], ["O", "4e", 0.3982, 0.6973, 0.9229], ["O", "4e", 0.4471, 0.1609, 0.8362]], "relaxed_in": "r²SCAN", "starting_structure": "a guess, made by putting other elements into another crystal's structure, and relaxing or resizing it with learned potentials"}, "values": {"r²SCAN_gap_without_the_coupling_eV": 3.4, "r²SCAN_gap_with_the_coupling_eV": 3.4, "valence_top_at": "near k = (0.04, 0.46, −0.25)", "conduction_bottom_at": "Γ", "valence_spin_splitting_meV": 0, "valence_spin_splitting_coefficient_α_eV_Å": 0, "conduction_spin_splitting_meV": 0, "conduction_spin_splitting_coefficient_α_eV_Å": 0}, "ground_state": {"method": "r²SCAN", "program": "dft", "energy_above_hull_meV_per_atom": 2, "magnetic_order": "none"}, "notes_on_the_results": {"notes": ["Without the coupling, neither edge is a threefold level that lies clear of the other bands, so no split-off energy is given."]}, "run_times": {"this_property": ["r²SCAN+SOC single point with band energies (32 atoms, 24 k-points, with a search for the band edges over many further k-points): 29 s on 16 vCPUs (AMD EPYC)."]}}